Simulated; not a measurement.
{"formula": "Sr3Ga3Ge2NbO14", "space_group": "P321", "property": "Seebeck coefficient against doping and temperature", "of": {"carriers": "electrons"}, "method": {"name": "Boltzmann equation at a constant relaxation time, on r²SCAN's bands with spin–orbit coupling", "program": "The DFT code and BoltzTraP2 26.3.1"}, "notes": ["BoltzTraP2 interpolated the bands from 65 k-points that symmetry leaves distinct, and misses further points near the edges by about 3 meV.", "Each mass is that of one parabolic band with as many electrons and the same conductivity or Seebeck coefficient.", "While one sign of carrier conducts, the coefficient depends on how the relaxation time changes with energy, and not on its length. The second set of values has scattering in proportion to the density of states, which in doped crystals missed measurements by more, nearly always falling short, and sometimes had the wrong sign.", "Doping only moves the Fermi level in the static crystal's bands, which is crude at 10²¹ per cm³. Phonon drag and polarons are left out, and whether the crystal can be so doped or so heated isn't calculated.", "The remaining notes are on the crystal's structure and ground state.", "In a wide-gap oxide of Ti, V, Nb, Ta, Mo or W, the gap in r²SCAN is typically 0 to 15% below the measured edge of absorption, by our tests."], "caution": "Some of these results are doubtful; see the notes after them.", "structure": {"cell": {"a": 8.39, "c": 5.12}, "sites": [["Sr", "3e", 0.4247, 0, 0], ["Ga", "3f", 0.7519, 0, 0.5], ["Ge", "2d", "1/3", "2/3", 0.4686], ["Nb", "1a", 0, 0, 0], ["O", "2d", "1/3", "2/3", 0.8034], ["O", "6g", 0.0897, 0.2183, 0.7666], ["O", "6g", 0.1587, 0.6951, 0.3201]], "relaxed_in": "r²SCAN", "starting_structure": "a calculated one from the Materials Cloud three-dimensional crystals database, as copied in the data set Massive Atomic Diversity"}, "values": {"net_doping_per_cm3": [1e+18, 1e+19, 1e+20, 1e+21], "seebeck_coefficient_microvolt_per_K": {"300 K": [-502, -308, -145, -53], "600 K": [-629, -432, -245, -93], "900 K": [-694, -496, -302, -124]}, "seebeck_coefficient_with_scattering_by_density_of_states_microvolt_per_K": {"300 K": [-424, -230, -66, -21], "600 K": [-534, -337, -152, -23], "900 K": [-607, -409, -216, -50]}, "seebeck_coefficient_by_axis_microvolt_per_K": {"a": {"300 K": [-474, -279, -103, 33], "600 K": [-563, -365, -173, -7], "900 K": [-622, -424, -228, -49]}, "c": {"300 K": [-515, -321, -161, -60], "600 K": [-648, -451, -263, -102], "900 K": [-708, -510, -315, -132]}}, "conductivity_over_relaxation_time_1e18_per_ohm_m_s": {"300 K": [0.03, 0.29, 2.6, 16], "600 K": [0.021, 0.2, 1.9, 13], "900 K": [0.014, 0.14, 1.3, 9.9]}, "conductivity_over_relaxation_time_by_axis_1e18_per_ohm_m_s": {"a": {"300 K": [0.015, 0.14, 1.1, 1.7], "600 K": [0.0069, 0.068, 0.56, 1.6], "900 K": [0.0034, 0.034, 0.3, 1.3]}, "c": {"300 K": [0.059, 0.59, 5.6, 44], "600 K": [0.048, 0.48, 4.6, 35], "900 K": [0.036, 0.35, 3.4, 27]}}, "fermi_level_above_the_conduction_band_bottom_eV": {"300 K": [-0.08, -0.02, 0.06, 0.2], "600 K": [-0.24, -0.12, 0.0, 0.17], "900 K": [-0.44, -0.26, -0.08, 0.13]}, "conductivity_mass_in_electron_masses": {"300 K": [0.95, 0.97, 1.1, 1.8], "600 K": [1.4, 1.4, 1.5, 2.2], "900 K": [2.0, 2.0, 2.1, 2.9]}, "seebeck_mass_in_electron_masses": {"300 K": [1.1, 1.1, 1.3, 1.8], "600 K": [1.4, 1.4, 1.5, 1.7], "900 K": [1.6, 1.6, 1.6, 1.6]}, "highest_power_factor_over_relaxation_time_1e10_W_per_m_K2_s": {"300 K": 6.4, "600 K": 14, "900 K": 18}, "doping_at_that_power_factor_per_cm3": {"300 K": 4e+20, "600 K": 4e+20, "900 K": 5e+20}, "seebeck_coefficient_at_that_power_factor_microvolt_per_K": {"300 K": -87, "600 K": -155, "900 K": -181}, "with_a_coefficient_of_at_least_100_microvolt_per_K": {"highest_power_factor_over_relaxation_time_1e10_W_per_m_K2_s": {"300 K": 6.3}, "doping_at_that_power_factor_per_cm3": {"300 K": 3e+20}, "seebeck_coefficient_at_that_power_factor_microvolt_per_K": {"300 K": -100}}, "gap_of_these_bands_eV": 4.04}, "ground_state": {"method": "r²SCAN", "program": "dft", "energy_above_hull_meV_per_atom": 0, "magnetic_order": "none"}, "notes_on_the_results": {"notes": ["The bands have a gap of 4.04 eV, against a gap of 4.05 eV without spin–orbit coupling.", "Within 0.3 eV of their bottom, the conduction bands have minima at Γ (one valley) and at a point near k = (0.33, 0.33, 0.39) (2 valleys, in one spin–orbit branch, 0.25 eV higher). Here k is in the reciprocal axes of the conventional cell. Valleys with a barrier of under 15 meV between them count as one. Where the coupling parts the spins, a valley that is named for a point may lie beside it.", "The values without an axis are for grains of all orientations side by side. It can conduct under 5% as well in the plane of a and b as it does at best, so the coefficient there is of little use.", "The highest power factor is sought among the dopings of 10¹⁷ to 10²¹ per cm³ that give the coefficient the carriers' own sign, and leave the Fermi level within 0.5 eV of the gap. At 300 K its coefficient is under 100 μV/K in size, so the carriers' own conduction of heat would leave a poor thermoelectric."], "on_the_method": {"known_error": "In our only tests with gaps over 1 eV in r²SCAN, on three oxides and TiCoSb, whose gaps reach 2.2 eV, it fell short of all 14 measured coefficients, typically by a third."}}, "run_times": {"this_property": ["r²SCAN+SOC single point with band energies, 3 runs (23 atoms, 36 k-points): from 35 s (bands at 12 k-points) to 1.7 min (bands at 62 k-points) on 16 vCPUs (AMD EPYC), summing to 3.3 min.", "BoltzTraP2, band interpolation and Boltzmann transport (23 atoms, 40 bands, 65 irreducible k-points): 11 s on 4 vCPUs (Intel Xeon).", "BoltzTraP2, band interpolation and search for valleys (23 atoms, 40 bands, 65 irreducible k-points): 5 s on 4 vCPUs (Intel Xeon).", "Together these used 53 vCPU-minutes."]}}